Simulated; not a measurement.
{"formula": "Ba2CrTiO6", "space_group": "I4/mmm", "property": "band gap", "method": {"name": "HSE06, without phonons or spin–orbit coupling", "program": "dft", "known_error": "In our tests on 44 magnetic insulators of 3d metals, HSE06 missed the measured gap, mostly an edge of absorption, by 0.7 eV on average, and was usually too wide."}, "notes": ["Whether the gap is direct is judged in the zone of the magnetic cell, which is twice as large as the crystal's primitive cell and folds its bands.", "HSE06 can hold up moments and open a false gap in a compound that is really a metal, as many with one d electron or a mixed valence are.", "The remaining notes are on the crystal's structure and ground state.", "r²SCAN+U can choose the wrong magnetic order, or give one to a crystal that really has none.", "With a U, an order of the d orbitals can distort a crystal far more than it really does."], "caution": "The crystal's structure or ground state is in some doubt; see the notes after the results.", "structure": {"cell": {"a": 5.572, "c": 8.002}, "sites": [["Ba", "4d", 0, 0.5, 0.25], ["Cr", "2a", 0, 0, 0], ["Ti", "2b", 0, 0, 0.5], ["O", "4e", 0, 0, 0.2544], ["O", "8h", 0.2444, 0.2444, 0]], "relaxed_in": "r²SCAN+U (U = 1 eV on Cr and 1.4 eV on Ti)", "starting_structure": "a calculated one from the Alexandria database"}, "values": {"band_gap_eV": 1.37, "gap_type": "direct", "least_direct_gap_eV": 1.37, "sizes_of_the_largest_moments_within_atomic_spheres_μB": {"Cr": 1.71}}, "ground_state": {"method": "r²SCAN+U", "program": "dft", "energy_above_hull_meV_per_atom": 63, "band_gap_eV": 0.06, "magnetic_order": "antiferromagnetic"}, "notes_on_the_results": {"notes": ["The remaining notes are on the crystal's structure and ground state.", "The crystal's structure is within 0.1 Å of space group Fm-3m.", "The crystal's relaxation began in space group Fm-3m with 10 atoms in the primitive cell, and didn't keep that symmetry.", "Against the structure on which the magnetic orders were first compared, the lowest one's relaxation strains the crystal by up to 1.1% and shifts atoms by up to 0.05 Å."]}, "run_times": {"this_property": ["HSE06 single point with band energies, 2 runs (20 atoms, 36 k-points, bands at 7 k-points, spin-polarised): 26 to 46 s each on 16 vCPUs (AMD EPYC)."]}}